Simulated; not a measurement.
{"reaction": "TiCl3(NSi2H6) → TiCl3 + NSi2H6", "what": "Loss of NSi2H6 from trichloro(disilylamido)titanium as a radical, in the gas", "ligands": {"NSi2H6": "disilylamido"}, "about": "Each species is calculated as one uncharged molecule in vacuum, in its lowest form found, whatever its form in a real solid, liquid or vapour. Molecules are chosen to fill series, and some have never been made.", "series": ["Loss of NSi2H6 from MCl3(NSi2H6) as a radical, in the gas", "Loss of X from TiCl3X as a radical, in the gas"], "method": {"program": "The DFT code, in Gaussian basis sets, with all electrons and scalar relativity (X2C).", "structures": "Shapes, conformers and spins were searched with the learned potential OrbMol-v2. The lowest few of each spin were then relaxed in PBE0-D3(BJ), which also gave the harmonic vibrations. That used x2c-TZVPPall on C and H, and the energies' basis on other atoms.", "energies": "Single points on those structures, each with a search for lower electronic states, in x2c-TZVPPall (quadruple zeta from K on) with added diffuse functions, and with no counterpoise correction. Open shells are unrestricted, and so is a singlet where that lowers it. Each species has the spin that is lowest in ωB97M-V, which is the main method. ωB97M(2) is a double hybrid. Its second-order term can fail badly for a partly filled d shell, above all in the first row.", "CCSD(T)": "On restricted Hartree–Fock orbitals, in x2c-TZVPPall, plus MP2's change on going to x2c-QZVPPall with added diffuse functions. Hf to Hg instead have cc-pwCVTZ-PP and cc-pwCVQZ-PP, with core potentials. The valence is correlated, with any shells just under it, and the rest is frozen. It isn't extrapolated to a complete basis.", "thermal_terms": "An ideal gas at 1 bar, of rigid rotors with PBE0-D3(BJ)'s unscaled harmonic vibrations. The entropy of modes under about 100 cm⁻¹ is damped by Grimme's formula. Only one conformer counts, so entropies and free energies of floppy molecules are rough. All the methods share these terms, and the spin–orbit shift.", "charges_and_bond_orders": "Intrinsic charges and spin populations come from the DFT code's own form of intrinsic atomic orbitals, and bond orders are Wiberg–Mayer indices in similar orbitals.", "spin_orbit_coupling": "Only degenerate radicals' first-order lowering is counted, from their PBE0 orbitals, or for a free atom from the DFT code's built-in PBE atom."}, "check_against_measurements": "This reaction counts as unchecked, as the check had too few cases like it. On 30 measured transition metals' bond enthalpies (nearly all to F, Cl or methyl, and none of them to Zr or Hf), ωB97M-V is off by a mean of 18 kJ/mol (4.8%), and passes the marks that were set beforehand.", "check_of_the_search": "Of 139 random reactions that were searched again, with 2.5 times the effort and other random starts, 0 of 263 species and 2 of 32 saddles came out over 4 kJ/mol lower. The largest fall in a barrier was 41 kJ/mol (13%). The reaction enthalpies moved by a mean of 0.1 kJ/mol (0.04%). That leaves out 1 whose repeat hadn't ended.", "doubts": ["Some of these results are doubtful; see the notes after them."], "products_less_reactants": {"enthalpy_at_298_K_kJ_per_mol": {"ωB97M-V": 345.4, "PBE0-D3(BJ)": 354.5, "r²SCAN-D4": 370.4, "ωB97M(2)": 379.7, "CCSD(T)": 384.4}, "agreement": "The 5 values agree on its sign. They span 39 kJ/mol, or 11% of ωB97M-V's.", "its_parts_kJ_per_mol": {"ωB97M-V electronic energy": 355.3, "spin–orbit shift": 0.0, "PBE0-D3(BJ) zero-point energy": -12.0, "heating to 298 K": 2.1}, "PBE0-D3(BJ)_entropy_at_298_K_J_per_mol_K": 195, "ωB97M-V_Gibbs_energy_at_1_bar_kJ_per_mol": {"298 K": 287, "500 K": 248, "700 K": 211}, "D3(BJ)_dispersion's_part_of_PBE0's_value_kJ_per_mol": 23.8}, "the_broken_bond_in_PBE0-D3(BJ)": {"ligand": "NSi2H6", "distances_Å": {"Ti–N": 1.837}, "bond_order": 1.13, "relaxed_force_constant_N_per_m": 343, "ligand's_intrinsic_charge_e": -0.2, "ligand's_Bader_charge_e": -0.4, "electronic_energy_to_part_the_unrelaxed_fragments_kJ_per_mol": 397, "their_relaxation_afterwards_kJ_per_mol": {"the rest": -23, "the ligand": -10}}, "ceilings_on_the_rate": {"method": "A rough ceiling, as no path was searched: the equilibrium constant, times the rate at which the two products would rejoin if every collision of hard spheres 5 Å across did so, and at most kT/h. A barrier to rejoining, a change of spin or the need to line up makes the real rate lower, perhaps by powers of ten. It's the forward rate alone, in the high-pressure limit, so a small molecule at a reactor's pressure can be far slower, and a surface far faster. The rates aren't checked against measurements, and an error of 10 kJ/mol changes one 8-fold at 300 °C. The methods share their entropies, whose error can be tenfold too, and isn't in the spread.", "200 °C": {"log10_of_the_rate_per_s": {"ωB97M-V": -18.3, "PBE0-D3(BJ)": -19.3, "r²SCAN-D4": -21.0, "ωB97M(2)": -22.0, "CCSD(T)": -22.6}, "spread_across_methods_in_powers_of_ten": 4.3, "in_ωB97M-V": {"set_by": "the products' parting", "ΔH_kJ_per_mol": 344, "log10_of_the_prefactor_of_exp(−ΔH/RT)_per_s": 19.7}}, "300 °C": {"log10_of_the_rate_per_s": {"ωB97M-V": -11.7, "PBE0-D3(BJ)": -12.5, "r²SCAN-D4": -14.0, "ωB97M(2)": -14.8, "CCSD(T)": -15.2}, "spread_across_methods_in_powers_of_ten": 3.6, "in_ωB97M-V": {"set_by": "the products' parting", "ΔH_kJ_per_mol": 342, "log10_of_the_prefactor_of_exp(−ΔH/RT)_per_s": 19.5}}, "400 °C": {"log10_of_the_rate_per_s": {"ωB97M-V": -7.1, "PBE0-D3(BJ)": -7.8, "r²SCAN-D4": -9.0, "ωB97M(2)": -9.7, "CCSD(T)": -10.1}, "spread_across_methods_in_powers_of_ten": 3.0, "in_ωB97M-V": {"set_by": "the products' parting", "ΔH_kJ_per_mol": 341, "log10_of_the_prefactor_of_exp(−ΔH/RT)_per_s": 19.4}}}, "species": [{"species": "TiCl3(NSi2H6)", "name": "trichloro(disilylamido)titanium", "formula": "H6Cl3NSi2Ti", "spin": "singlet", "starts_relaxed": {"by the learned potential": 16, "by DFT, until clearly higher": 1}, "in_PBE0-D3(BJ)": {"bonds_to_the_centre": [{"ligand": "Cl", "count": 3, "distances_Å": {"Ti–Cl": 2.19}, "bond_order": 0.99, "relaxed_force_constant_N_per_m": 244, "ligand's_intrinsic_charge_e": -0.35}, {"ligand": "NSi2H6", "count": 1, "distances_Å": {"Ti–N": 1.837}, "bond_order": 1.13, "relaxed_force_constant_N_per_m": 343, "ligand's_intrinsic_charge_e": -0.2}], "angles_degrees": {"Cl–Ti–Cl": [111], "Cl–Ti–N": [105, 109]}, "centre's_charge_e": {"intrinsic": 1.23, "Bader": 2.09}, "dipole_moment_D": 2.36, "highest_filled_level_eV": -8.45, "orbital_gap_eV": 5.35, "zero_point_energy_kJ_per_mol": 160.6, "entropy_at_298_K_J_per_mol_K": 464, "strongest_harmonic_infrared_bands_[cm⁻¹,km/mol]": [[494, 229], [894, 527], [916, 716], [2231, 163], [2245, 221]], "atoms_Å": "Ti 0.000 0.000 0.000; Cl -0.958 -1.541 1.226; Cl -1.392 0.809 -1.474; Cl 0.840 1.590 1.249; Si 2.656 -1.520 -0.069; N 1.353 -0.770 -0.975; Si 1.427 -0.809 -2.730; H 2.350 -1.355 1.372; H 3.938 -0.851 -0.398; H 2.735 -2.960 -0.412; H 1.470 0.567 -3.273; H 0.264 -1.543 -3.278; H 2.681 -1.525 -3.083"}}, {"species": "TiCl3", "name": "titanium trichloride", "formula": "Cl3Ti", "spin": "doublet", "⟨S²⟩_in_ωB97M-V": 0.753, "starts_relaxed": {"by the learned potential": 16, "by DFT, until clearly higher": 5}, "in_PBE0-D3(BJ)": {"bonds_to_the_centre": [{"ligand": "Cl", "count": 3, "distances_Å": {"Ti–Cl": 2.19}, "bond_order": 0.99, "relaxed_force_constant_N_per_m": 248, "ligand's_intrinsic_charge_e": -0.4}], "angles_degrees": {"Cl–Ti–Cl": [120]}, "centre's_charge_e": {"intrinsic": 1.18, "Bader": 1.81}, "centre's_intrinsic_spin_population": 1.08, "dipole_moment_D": 0.0, "highest_filled_level_eV": -7.67, "orbital_gap_eV": 4.49, "zero_point_energy_kJ_per_mol": 9.9, "entropy_at_298_K_J_per_mol_K": 333, "strongest_harmonic_infrared_bands_[cm⁻¹,km/mol]": [[503, 340]], "atoms_Å": "Ti 0.000 0.000 0.000; Cl 0.498 -2.129 0.122; Cl -1.982 0.623 -0.694; Cl 1.484 1.506 0.572"}}, {"species": "NSi2H6", "name": "disilylaminyl radical", "formula": "H6NSi2", "smiles": "[SiH3][N][SiH3]", "spin": "doublet", "⟨S²⟩_in_ωB97M-V": 0.754}], "notes_on_the_results": {"doubts": ["ωB97M-V's reaction energy is 39 kJ/mol below CCSD(T)'s 394 (both electronic), so the main value is unsure."]}, "run_times": ["search over shapes, conformers and spins, with the learned potential OrbMol-v2, 3 runs (4 to 13 atoms): 14 to 43 s each on 4 vCPUs (AMD EPYC).", "PBE0-D3(BJ) relaxations and vibrations, in the DFT code (13 atoms): 231 s on 8 vCPUs (AMD EPYC).", "single points in four functionals, with PBE0's charges and bond orders, in the DFT code (13 atoms): 131 s on 8 vCPUs (AMD EPYC).", "PBE0-D3(BJ) relaxations and vibrations, in the DFT code, 2 runs (4 to 9 atoms): 34 to 280 s each on 4 vCPUs (AMD EPYC).", "single points in four functionals, with PBE0's charges and bond orders, in the DFT code, 2 runs (4 to 9 atoms): 33 to 59 s each on 4 vCPUs (AMD EPYC).", "CCSD(T) in a triple-zeta basis, and MP2 in a quadruple-zeta one, in the DFT code (13 atoms): 278 s on 16 vCPUs (AMD EPYC).", "CCSD(T) in a triple-zeta basis, and MP2 in a quadruple-zeta one, in the DFT code, 2 runs (4 to 9 atoms): 49 to 104 s each on 8 vCPUs (AMD EPYC).", "PBE0-D3(BJ) single points of the two unrelaxed fragments, in the DFT code (4 atoms): 17 s on 4 vCPUs (AMD EPYC)."]}